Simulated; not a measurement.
{"step": "HN(CH3)2* → N(CH3)2* + H*", "face": "RuAl(100)", "about": "Part of a network of reactions for the thermal atomic layer deposition of RuAl on itself. The slab was cut from the crystal at rev-vdW-DF2's lattice (a = 2.993 Å), and is 8.8 Å thick, with its lowest 57% of atoms held and Al outermost. In rev-vdW-DF2 it had the lowest surface energy of 8 endings of 5 low-index faces that aren't polar, each in its smallest cell, at chemical potentials midway between those of the film's equilibria with its two neighbouring solids. In rev-vdW-DF2's tests of this slab with Cl, CO and an adatom, a finer k-mesh than the energies' moved an energy of adsorption by up to 0.02 eV (0.9%), a wider cell (where the site was the same) by 0.02 eV (0.9%), and more held layers by 0.02 eV (1.2%), where the percentages are of those energies' mean size.", "method": "Plane-wave PAW DFT in our DFT code. rev-vdW-DF2 made the structures and vibrations, from starts that learned potentials proposed, and r²SCAN+rVV10, optB88-vdW and RPBE are single points on those structures. optB88-vdW is close kin to rev-vdW-DF2, so their agreement shows little, and RPBE has no dispersion, so it binds large fragments too weakly. A star marks what is adsorbed. Each fragment is alone in its cell on a clean face, where a film that grows is crowded and rough. Energies are electronic, with no zero-point energy unless they say so. The slab is Al48Ru36, with its lowest 48 atoms held, in a cell of 1.07 nm² by 25 Å, with a dipole correction. Its k-mesh is 2×2 shifted for structures and 3×3 for energies, which are extrapolated from a Gaussian smearing of 0.2 eV. Each energy had a search for lower electronic states. rev-vdW-DF2's also tested for a magnet, and the other methods have spin only where it found one. Wavenumbers are with the slab held still, so by the reduced mass the stretch of a bond to one of its atoms is too low, by up to about half where that atom is much the lighter. Reactants and products are each at their lowest found, and apart, from runs that aren't among those timed here. Free molecules and solids were relaxed in rev-vdW-DF2 too, in cells and meshes of their own, and each method has one cutoff for them and the slab. Atoms count as bonded within 1.22 times the sum of their covalent radii plus 0.1 Å, and hollows of different stacking aren't told apart.", "search": "The learned potential PET-MAD began 18 scans and 40 guesses with the bonds half made, and refined the lowest, which it also tried at 24 other places. Another learned potential climbed from 32 copies of the lowest tops. DFT tried 3 of the lowest paths, and a lower one may exist. Moves between sites and conformers are taken to be faster than the step. One calculator jumped between all these structures, which is the likely cause of any warning on its trajectory's energy.", "known_errors": ["Against 15 barriers of small molecules on Ru, Rh, Ir and NiAl, derived from measurements (three are those of functionals that match molecular beams, one of them RPBE), the mean absolute error was 0.41 eV (46% of the mean size) in rev-vdW-DF2, 0.50 (55%) in r²SCAN+rVV10, 0.35 (39%) in optB88-vdW and 0.16 (18%) in RPBE. On average rev-vdW-DF2 put the 7 from the gas 0.56 eV (77%) too low, the 5 splittings on the surface 0.29 eV (31%) too low and the 3 recombinations 0.28 eV (22%) too high. In rev-vdW-DF2, 29 differences between them of over 0.2 eV (0.87 on average) were 58% off, and 86% had the right sign. So rev-vdW-DF2 missed our pass mark (0.2 eV and 25%, with differences under 50% off and 85% right in sign). RPBE met it. Trends between faces are barely tested. No measured case had a halogen, a precursor or a large ligand, or was on Mo or a silicide.", "A random 162 steps were searched again on PET-MAD alone, about three times as hard and from another seed. In rev-vdW-DF2 its top was over 0.1 eV lower (about 14% of a typical barrier) in 24, and that much higher in 11. Only 10 of the lower ones were converged saddles that lead to the products, and those were at most 0.5 eV lower.", "As a test of the program alone, VASP made r²SCAN+rVV10 single points on the same structures for 1099 steps of smaller fragments without spin. Its barriers differed from our DFT code's by a mean 0.004 eV (0.6% of their mean size), and by at most 0.03."], "outcome": "The top is a saddle that was converged on DFT's forces, with a negative curvature along its mode. DFT relaxations from its two sides gave the structures before and after it. Those could stop at 0.05 eV/Å, so either may be a shelf and no true minimum.", "top_above_the_reactants_eV": {"rev-vdW-DF2": 0.97, "r²SCAN+rVV10": 1.07, "optB88-vdW": 1.0, "RPBE": 1.08, "range": "0.11 eV, 11% of their mean size (0.10 eV without RPBE)"}, "top_above_the_free_molecule_eV": {"rev-vdW-DF2": -0.17, "r²SCAN+rVV10": -0.15, "optB88-vdW": -0.17, "RPBE": 0.61, "range": "0.78 eV, 284% of their mean size (0.02 eV without RPBE)", "signs": "differ, but only by RPBE's"}, "reaction_energy_eV": {"rev-vdW-DF2": -0.11, "r²SCAN+rVV10": 0.16, "optB88-vdW": -0.22, "RPBE": -0.08, "range": "0.38 eV, 267% of their mean size (0.38 eV without RPBE)", "signs": "differ"}, "rates": {"about": "By transition-state theory, at kT/h over the highest in free energy of the top and the two sides, with no tunnelling, diffusion or count of equivalent paths. Where two fragments meet, a constant is per site, and is to be multiplied by both coverages. The adsorbate's atoms vibrate harmonically on a rigid slab, with imaginary modes and those under 50 cm⁻¹ raised to that, which understates the entropy of what is loosely bound.", "°C": [200, 300, 400], "forward": {"rev-vdW-DF2_zero_point_change_to_the_top_eV": -0.26, "rev-vdW-DF2_prefactor_over_the_top_at_300_°C_per_s": "1.1e+13", "log10_rate_constant_per_s": {"rev-vdW-DF2": [5.3, 6.7, 7.8], "r²SCAN+rVV10": [4.3, 5.9, 7.0], "optB88-vdW": [5.0, 6.5, 7.5], "RPBE": [4.2, 5.8, 6.9], "range": [1.1, 0.9, 0.9], "range_without_RPBE": [1.0, 0.8, 0.8]}}, "backward": {"rev-vdW-DF2_zero_point_change_to_the_top_eV": -0.06, "rev-vdW-DF2_prefactor_over_the_top_at_300_°C_per_s": "4.3e+13", "log10_rate_constant_per_s": {"rev-vdW-DF2": [2.7, 4.7, 6.1], "r²SCAN+rVV10": [4.5, 6.2, 7.3], "optB88-vdW": [1.2, 3.4, 5.0], "RPBE": [1.9, 4.0, 5.5], "range": [3.3, 2.8, 2.3], "range_without_RPBE": [3.3, 2.8, 2.3]}}, "from_the_gas": {"about": "Of an ideal gas that is trapped at every collision, and then either leaves or takes this step, on 15 sites a nm².", "collisions_per_site_and_s_at_10_Pa": [12000.0, 11000.0, 10000.0], "log10_chance_per_collision": {"rev-vdW-DF2": [-0.6, -1.0, -1.3], "r²SCAN+rVV10": [-0.8, -1.2, -1.4], "optB88-vdW": [-0.6, -1.0, -1.2], "RPBE": [-8.7, -7.8, -7.0], "range": [8.1, 6.8, 5.8], "range_without_RPBE": [0.2, 0.2, 0.2]}}}, "in_rev-vdW-DF2": {"apart": {"HN(CH3)2*": "N to 1 Al", "N(CH3)2*": "N to 2 Al", "H*": "H to 1 Al"}, "along_the_path": {"before": {"eV_against_the_top_on_the_structures_mesh": -0.97, "parting_N5–H6_Å": 1.03, "bonded": "N to 1 Al"}, "top": {"eV_against_the_top_on_the_structures_mesh": 0.0, "parting_N5–H6_Å": 1.48, "bonded": "N to 1 Al; H to 1 Al"}, "after": {"eV_against_the_top_on_the_structures_mesh": -0.7, "parting_N5–H6_Å": 2.73, "bonded": "N to 1 Al; H to 1 Ru"}}, "at_the_top": {"bonds_to_the_slab_Å": {"N5–Al(s)": [1.97], "H6–Al(s)": [1.98]}, "own_bonds_Å": {"C1–N5": 1.45, "N5–C7": 1.45}, "bader_charge_e": -0.66, "bader_charges_e": {"C1": 0.33, "N5": -1.24, "C7": 0.33}, "work_function_eV": {"clean": 3.36, "with_it": 3.08}, "largest_move_of_a_slab_atom_Å": 0.22, "wavenumbers_cm-1": "1258i 74 82 102 141 166 239 259 304 487 870 906 1031 1073 1079 1158 1172 1203 1376 1399 1403 1415 1436 1455 2855 2861 2898 2903 2927 2930", "structure_Å": "C1 0.00 0.00 2.82; H2 -0.31 0.85 2.18; H3 0.89 0.35 3.39; H4 -0.81 -0.22 3.54; N5 0.30 -1.16 2.00; H6 -0.74 -1.37 0.96; C7 0.47 -2.35 2.82; H8 1.43 -2.34 3.38; H9 -0.36 -2.46 3.55; H10 0.50 -3.25 2.18; Al(s) 1.06 -1.01 0.19"}}, "notes": ["No barrier was sought between the gas and its adsorbed state."], "run_times": ["a search for a fragment's poses with the learned potential PET-MAD (94 atoms): 461 s on 16 vCPUs (AMD EPYC).", "a search for a step's saddles with the learned potential PET-MAD (94 atoms): 736 s on 16 vCPUs (AMD EPYC).", "rev-vdW-DF2 search for a saddle and its ends in our DFT code, with the learned potential PET-MAD choosing the steps (94 atoms): 850 s on 16 vCPUs (AMD EPYC).", "rev-vdW-DF2 relaxation of a slab in our DFT code (84 atoms): 28 s on 16 vCPUs (AMD EPYC).", "rev-vdW-DF2 single point on a slab in our DFT code, with a search for lower electronic states, 3 runs (84 to 94 atoms): 19 to 330 s each on 16 vCPUs (AMD EPYC).", "r²SCAN+rVV10 single point on a slab in our DFT code, with a search for lower electronic states, 2 runs (84 to 94 atoms): 89 to 124 s each on 16 vCPUs (AMD EPYC).", "optB88-vdW single point on a slab in our DFT code, with a search for lower electronic states, 2 runs (84 to 94 atoms): 42 to 66 s each on 16 vCPUs (AMD EPYC).", "RPBE single point on a slab in our DFT code, with a search for lower electronic states, 2 runs (84 to 94 atoms): 21 to 52 s each on 16 vCPUs (AMD EPYC).", "searches for saddles and their ends with a learned potential, and not DFT (94 atoms): 21 s on one shared H100.", "rev-vdW-DF2 force constants of an adsorbate by finite differences in our DFT code, 2 runs (94 atoms): 535 to 869 s each on 16 vCPUs (AMD EPYC)."]}